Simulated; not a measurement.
{"formula": "Sr2Pd3BiSb4", "space_group": "P-4m2", "property": "optical response and colour of a metal", "method": {"name": "r²SCAN+rVV10", "program": "dft", "known_error": "In our tests on 21 metals, its reflectance near 633 nm missed the measured one by 4 percentage points in the median, but by 19 to 28 in copper, TiN and AuAl₂, and in an earlier test by 38 in VN."}, "notes": ["The spectrum is that of independent particles, without local fields or spin–orbit coupling. The free electrons' damping isn't calculated, but taken as 0.1 eV. The transitions between bands are smeared by 0.1 eV, and their lifetimes, which would smooth peaks and dips, are left out.", "A reflectance is a flat surface's at normal incidence, and the colour is that of its mirror reflection in daylight. They and ε are means over polarisations. The film is free-standing and has that mean ε, and the sunlight is AM1.5G. The sphere is far smaller than the wavelength, and a value for a range is a mean over photon energy.", "The lowest plasmon is taken as the first energy at which ε₁ rises through zero with an ε₂ under 2, or under 5 if that zero is sharp. The strongest peak of energy loss can lie far higher. Over 8 eV ε₁ often grazes zero, so the plasmon can be many eV wide, and another zero could have counted. Its energy hasn't been tested against measurement."], "values": {"unscreened_plasma_energy_of_free_electrons_eV": 2.77, "least_unscreened_plasma_energy_over_polarisations_eV": 1.8, "polarisation_of_plasmon_and_onset": "across c", "lowest_plasmon_eV": 12.6, "interband_onset_eV": null, "reflectance_percent": {"450 nm": 46, "550 nm": 46, "633 nm": 47, "650 nm": 46}, "permittivity_at_633_nm": {"ε1": 4.1, "ε2": 17}, "interband_ε2": {"0.5 eV": 53, "0.75 eV": 29, "1 eV": 21, "1.25 eV": 19, "1.5 eV": 16, "2 eV": 17, "3 eV": 13, "5 eV": 8.3}, "colour_CIELAB": {"L*": 74, "a*": 0, "b*": 1, "C*": 1}, "sunlight_absorbed_by_an_opaque_piece_percent": 49, "daylight_through_a_10_nm_film_percent": 28, "width_of_hyperbolic_range_eV": 0.0, "absorption_of_a_small_sphere_in_water_um2_per_um3": {"400 to 700 nm": 16, "700 to 1350 nm": 7.4}, "mean_interband_ε2_from_800_to_2500_nm": 24}, "structure": {"cell": {"a": 4.638, "c": 11.884}, "sites": [["Sr", "2g", 0, 0.5, 0.2676], ["Pd", "1a", 0, 0, 0], ["Pd", "2g", 0, 0.5, 0.6167], ["Bi", "1b", 0.5, 0.5, 0], ["Sb", "1c", 0.5, 0.5, 0.5], ["Sb", "1d", 0, 0, 0.5], ["Sb", "2g", 0, 0.5, 0.8381]], "relaxed_in": "r²SCAN+rVV10", "starting_structure": "a calculated one from the Alexandria database"}, "ground_state": {"method": "r²SCAN+rVV10", "program": "dft", "energy_above_hull_meV_per_atom": 112, "magnetic_order": "none"}, "notes_on_the_results": {"notes": ["The free electrons' plasma energy is 2.77 eV (3.1 across c and 1.8 along c). The plasmon is given for light polarised across c, where the crystal conducts best. That polarisation's ε₁ first rises through zero at 1.50 eV, but with an ε₂ of 13 that is too damped to count as a plasmon. The lowest zero that is sharp, or has little loss, is the plasmon at 12.60 eV.", "For light polarised across c, the ε₂ of the transitions between bands is already over 1 at 0.3 eV, the lowest energy that is looked at, so no onset is given. A clear window, in which it stays under 1 just above the plasmon, is looked for only where the plasmon lies under 5 eV.", "At 633 nm, by axis, ε is 5.1 + 14i across c and 2.2 + 23i along c. Depending on the polarisation, it reflects 44% across c and 54% along c, a contrast of 11 points by the unrounded values.", "The absorption of a small sphere of it in water has no strong, clear peak between 0.5 and 5 eV, but rises to 59 μm² per μm³ by 5 eV. The sphere's plasmon needs ε₁ near −3.5 and a small ε₂.", "From 0.66 eV to 1.49 eV, ε₁ is negative for one polarisation and positive for another, and that is the widest of several such stretches. But to count as hyperbolic it has to be larger in size than ε₂ in both, and no such range is 0.05 eV wide. Within that stretch it comes nearest at 0.88 eV, where ε is −18 + 25i across c and 14 + 17i along c."]}, "run_times": {"this_property": ["r²SCAN+rVV10 single point with independent-particle optics (10 atoms, 256 k-points, 128-point k-mesh for the optics, 171 bands, k·p interpolation between the k-points): 6.8 min on 4 vCPUs (Intel Xeon)."]}}